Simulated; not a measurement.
{"series": "X–H + H′₂ → X–H′ + HH′ (X is the site's own atom), at the dangling bond that H129 leaves in a stack of SiO₂ on Si(110), and in stacks of the same bonding, by the channel's share of Ge", "what_changes": "the channel's share of Ge", "about": "These values are gathered from the members' own records, and the series may have further members that aren't given here. A pair of members is compared in the methods that have both. The methods disagree on it if two put it in opposite orders, each by more than any stated margin, and it's otherwise too close to tell if one is within that margin. Signs are counted likewise. A percentage is null where the mean size is within the margin. Agreement between methods doesn't show that they're right.", "quantities": [{"quantity": "the barrier from the start, in eV", "methods_and_checks": ["Plane-wave PAW DFT, with waves that fade out about a cutoff of 510 eV and end at 561, the one k-point (¼, ¼, ¼) and 0.01 eV of Gaussian smearing. A learned potential proposed each route, and r²SCAN and HSE06 each relaxed its ends and its elastic band, unless a member's note says otherwise. The other hybrids are single points on HSE06's path, and the other functionals on r²SCAN's. Each member has its own lowest route, so the partner atoms can differ, as well as what the series changes. A route has a start and an end. Each is this route's own local minimum, with the reactants or the products side by side, and their lowest form can lie well under it. Against 10 measured activation energies of H₂'s reaction with dangling bonds and of the H's loss, with zero-point terms, HSE06 was 0.35 eV off on average (16% of their size). That missed our marks, but beat predicting no change between like cases. The others' mean misses were: HISS 0.36 eV (17%), r²SCAN 0.39 eV (18%). At the Si and Ge of a channel, its barriers counted from H₂ in the gas were on average 0.33 eV too low (21%), and its energies to free an H atom 0.48 eV too high (18%). Some of the measured barriers count from H₂ dissolved in the oxide, which could move that first error by 0.1 eV (6%) either way. Those are all in Si, SiGe, SiC or SiO₂, and no other material's, passivant's or step's energy was checked."], "members": [{"member": "0%: a dangling bond on O, backed by one Si, with Si", "HSE06": 2.8, "HISS": 3.0, "r²SCAN": 2.73, "r²SCAN+rVV10": 2.72, "RPBE": 2.66}, {"member": "25%: a dangling bond on O, backed by one Si, with Si₀.₇₅Ge₀.₂₅", "HSE06": 2.8, "HISS": 3.0, "r²SCAN": 2.73, "r²SCAN+rVV10": 2.72, "RPBE": 2.66}], "agreement": {"margin": 0.05, "all methods": {"on_each_member's_sign": {"agree": 2, "disagree": 0}, "on_each_pair's_order": {"agree": 0, "disagree": 0, "too_close_to_tell": 1}}, "HISS against HSE06": {"on_each_member's_sign": {"agree": 2, "disagree": 0}, "on_each_pair's_order": {"agree": 0, "disagree": 0, "too_close_to_tell": 1}, "mean_difference": 0.2, "mean_absolute_difference_as_percent_of_the_mean_size": 7.1, "mean_absolute_difference_in_changes_between_members_as_percent_of_their_mean_size": null}, "r²SCAN against HSE06": {"on_each_member's_sign": {"agree": 2, "disagree": 0}, "on_each_pair's_order": {"agree": 0, "disagree": 0, "too_close_to_tell": 1}, "mean_difference": -0.07, "mean_absolute_difference_as_percent_of_the_mean_size": 2.5, "mean_absolute_difference_in_changes_between_members_as_percent_of_their_mean_size": null}, "r²SCAN+rVV10 against HSE06": {"on_each_member's_sign": {"agree": 2, "disagree": 0}, "on_each_pair's_order": {"agree": 0, "disagree": 0, "too_close_to_tell": 1}, "mean_difference": -0.08, "mean_absolute_difference_as_percent_of_the_mean_size": 2.9, "mean_absolute_difference_in_changes_between_members_as_percent_of_their_mean_size": null}, "RPBE against HSE06": {"on_each_member's_sign": {"agree": 2, "disagree": 0}, "on_each_pair's_order": {"agree": 0, "disagree": 0, "too_close_to_tell": 1}, "mean_difference": -0.14, "mean_absolute_difference_as_percent_of_the_mean_size": 5.0, "mean_absolute_difference_in_changes_between_members_as_percent_of_their_mean_size": null}}}, {"quantity": "the reverse barrier, in eV", "methods_and_checks": ["Plane-wave PAW DFT, with waves that fade out about a cutoff of 510 eV and end at 561, the one k-point (¼, ¼, ¼) and 0.01 eV of Gaussian smearing. A learned potential proposed each route, and r²SCAN and HSE06 each relaxed its ends and its elastic band, unless a member's note says otherwise. The other hybrids are single points on HSE06's path, and the other functionals on r²SCAN's. Each member has its own lowest route, so the partner atoms can differ, as well as what the series changes. A route has a start and an end. Each is this route's own local minimum, with the reactants or the products side by side, and their lowest form can lie well under it. Against 10 measured activation energies of H₂'s reaction with dangling bonds and of the H's loss, with zero-point terms, HSE06 was 0.35 eV off on average (16% of their size). That missed our marks, but beat predicting no change between like cases. The others' mean misses were: HISS 0.36 eV (17%), r²SCAN 0.39 eV (18%). At the Si and Ge of a channel, its barriers counted from H₂ in the gas were on average 0.33 eV too low (21%), and its energies to free an H atom 0.48 eV too high (18%). Some of the measured barriers count from H₂ dissolved in the oxide, which could move that first error by 0.1 eV (6%) either way. Those are all in Si, SiGe, SiC or SiO₂, and no other material's, passivant's or step's energy was checked."], "members": [{"member": "0%: a dangling bond on O, backed by one Si, with Si", "HSE06": 2.8, "HISS": 3.0, "r²SCAN": 2.73, "r²SCAN+rVV10": 2.72, "RPBE": 2.66}, {"member": "25%: a dangling bond on O, backed by one Si, with Si₀.₇₅Ge₀.₂₅", "HSE06": 2.8, "HISS": 3.0, "r²SCAN": 2.73, "r²SCAN+rVV10": 2.72, "RPBE": 2.66}], "agreement": {"margin": 0.05, "all methods": {"on_each_member's_sign": {"agree": 2, "disagree": 0}, "on_each_pair's_order": {"agree": 0, "disagree": 0, "too_close_to_tell": 1}}, "HISS against HSE06": {"on_each_member's_sign": {"agree": 2, "disagree": 0}, "on_each_pair's_order": {"agree": 0, "disagree": 0, "too_close_to_tell": 1}, "mean_difference": 0.2, "mean_absolute_difference_as_percent_of_the_mean_size": 7.1, "mean_absolute_difference_in_changes_between_members_as_percent_of_their_mean_size": null}, "r²SCAN against HSE06": {"on_each_member's_sign": {"agree": 2, "disagree": 0}, "on_each_pair's_order": {"agree": 0, "disagree": 0, "too_close_to_tell": 1}, "mean_difference": -0.07, "mean_absolute_difference_as_percent_of_the_mean_size": 2.5, "mean_absolute_difference_in_changes_between_members_as_percent_of_their_mean_size": null}, "r²SCAN+rVV10 against HSE06": {"on_each_member's_sign": {"agree": 2, "disagree": 0}, "on_each_pair's_order": {"agree": 0, "disagree": 0, "too_close_to_tell": 1}, "mean_difference": -0.08, "mean_absolute_difference_as_percent_of_the_mean_size": 2.9, "mean_absolute_difference_in_changes_between_members_as_percent_of_their_mean_size": null}, "RPBE against HSE06": {"on_each_member's_sign": {"agree": 2, "disagree": 0}, "on_each_pair's_order": {"agree": 0, "disagree": 0, "too_close_to_tell": 1}, "mean_difference": -0.14, "mean_absolute_difference_as_percent_of_the_mean_size": 5.0, "mean_absolute_difference_in_changes_between_members_as_percent_of_their_mean_size": null}}}, {"quantity": "the reaction energy, in eV", "methods_and_checks": ["Plane-wave PAW DFT, with waves that fade out about a cutoff of 510 eV and end at 561, the one k-point (¼, ¼, ¼) and 0.01 eV of Gaussian smearing. A learned potential proposed each route, and r²SCAN and HSE06 each relaxed its ends and its elastic band, unless a member's note says otherwise. The other hybrids are single points on HSE06's path, and the other functionals on r²SCAN's. Each member has its own lowest route, so the partner atoms can differ, as well as what the series changes. A route has a start and an end. Each is this route's own local minimum, with the reactants or the products side by side, and their lowest form can lie well under it. Against 10 measured activation energies of H₂'s reaction with dangling bonds and of the H's loss, with zero-point terms, HSE06 was 0.35 eV off on average (16% of their size). That missed our marks, but beat predicting no change between like cases. The others' mean misses were: HISS 0.36 eV (17%), r²SCAN 0.39 eV (18%). At the Si and Ge of a channel, its barriers counted from H₂ in the gas were on average 0.33 eV too low (21%), and its energies to free an H atom 0.48 eV too high (18%). Some of the measured barriers count from H₂ dissolved in the oxide, which could move that first error by 0.1 eV (6%) either way. Those are all in Si, SiGe, SiC or SiO₂, and no other material's, passivant's or step's energy was checked."], "members": [{"member": "0%: a dangling bond on O, backed by one Si, with Si", "HSE06": 0.0, "HISS": 0.0, "r²SCAN": 0.0, "r²SCAN+rVV10": 0.0, "RPBE": 0.0}, {"member": "25%: a dangling bond on O, backed by one Si, with Si₀.₇₅Ge₀.₂₅", "HSE06": 0.0, "HISS": 0.0, "r²SCAN": 0.0, "r²SCAN+rVV10": 0.0, "RPBE": 0.0}], "agreement": {"margin": 0.05, "all methods": {"on_each_member's_sign": {"agree": 0, "disagree": 0, "too_close_to_tell": 2}, "on_each_pair's_order": {"agree": 0, "disagree": 0, "too_close_to_tell": 1}}, "HISS against HSE06": {"on_each_member's_sign": {"agree": 0, "disagree": 0, "too_close_to_tell": 2}, "on_each_pair's_order": {"agree": 0, "disagree": 0, "too_close_to_tell": 1}, "mean_difference": 0.0, "mean_absolute_difference_as_percent_of_the_mean_size": null, "mean_absolute_difference_in_changes_between_members_as_percent_of_their_mean_size": null}, "r²SCAN against HSE06": {"on_each_member's_sign": {"agree": 0, "disagree": 0, "too_close_to_tell": 2}, "on_each_pair's_order": {"agree": 0, "disagree": 0, "too_close_to_tell": 1}, "mean_difference": 0.0, "mean_absolute_difference_as_percent_of_the_mean_size": null, "mean_absolute_difference_in_changes_between_members_as_percent_of_their_mean_size": null}, "r²SCAN+rVV10 against HSE06": {"on_each_member's_sign": {"agree": 0, "disagree": 0, "too_close_to_tell": 2}, "on_each_pair's_order": {"agree": 0, "disagree": 0, "too_close_to_tell": 1}, "mean_difference": 0.0, "mean_absolute_difference_as_percent_of_the_mean_size": null, "mean_absolute_difference_in_changes_between_members_as_percent_of_their_mean_size": null}, "RPBE against HSE06": {"on_each_member's_sign": {"agree": 0, "disagree": 0, "too_close_to_tell": 2}, "on_each_pair's_order": {"agree": 0, "disagree": 0, "too_close_to_tell": 1}, "mean_difference": 0.0, "mean_absolute_difference_as_percent_of_the_mean_size": null, "mean_absolute_difference_in_changes_between_members_as_percent_of_their_mean_size": null}}}, {"quantity": "the top's height over the separated reactants, with the site neutral, any molecule in the gas and any carrier at the band edge of the material that each member names, in eV", "methods_and_checks": ["Plane-wave PAW DFT, with waves that fade out about a cutoff of 510 eV and end at 561, the one k-point (¼, ¼, ¼) and 0.01 eV of Gaussian smearing. A learned potential proposed each route, and r²SCAN and HSE06 each relaxed its ends and its elastic band, unless a member's note says otherwise. The other hybrids are single points on HSE06's path, and the other functionals on r²SCAN's. Each member has its own lowest route, so the partner atoms can differ, as well as what the series changes. A route has a start and an end. Each is this route's own local minimum, with the reactants or the products side by side, and their lowest form can lie well under it. Against 10 measured activation energies of H₂'s reaction with dangling bonds and of the H's loss, with zero-point terms, HSE06 was 0.35 eV off on average (16% of their size). That missed our marks, but beat predicting no change between like cases. The others' mean misses were: HISS 0.36 eV (17%), r²SCAN 0.39 eV (18%). At the Si and Ge of a channel, its barriers counted from H₂ in the gas were on average 0.33 eV too low (21%), and its energies to free an H atom 0.48 eV too high (18%). Some of the measured barriers count from H₂ dissolved in the oxide, which could move that first error by 0.1 eV (6%) either way. Those are all in Si, SiGe, SiC or SiO₂, and no other material's, passivant's or step's energy was checked."], "members": [{"member": "0%: a dangling bond on O, backed by one Si, with Si", "HSE06": 2.88, "HISS": 3.06, "r²SCAN": 2.76, "r²SCAN+rVV10": 2.66, "RPBE": 2.94}, {"member": "25%: a dangling bond on O, backed by one Si, with Si₀.₇₅Ge₀.₂₅", "HSE06": 2.89, "HISS": 3.05, "r²SCAN": 2.76, "r²SCAN+rVV10": 2.66, "RPBE": 2.95}], "agreement": {"margin": 0.05, "all methods": {"on_each_member's_sign": {"agree": 2, "disagree": 0}, "on_each_pair's_order": {"agree": 0, "disagree": 0, "too_close_to_tell": 1}}, "HISS against HSE06": {"on_each_member's_sign": {"agree": 2, "disagree": 0}, "on_each_pair's_order": {"agree": 0, "disagree": 0, "too_close_to_tell": 1}, "mean_difference": 0.17, "mean_absolute_difference_as_percent_of_the_mean_size": 5.9, "mean_absolute_difference_in_changes_between_members_as_percent_of_their_mean_size": null}, "r²SCAN against HSE06": {"on_each_member's_sign": {"agree": 2, "disagree": 0}, "on_each_pair's_order": {"agree": 0, "disagree": 0, "too_close_to_tell": 1}, "mean_difference": -0.125, "mean_absolute_difference_as_percent_of_the_mean_size": 4.3, "mean_absolute_difference_in_changes_between_members_as_percent_of_their_mean_size": null}, "r²SCAN+rVV10 against HSE06": {"on_each_member's_sign": {"agree": 2, "disagree": 0}, "on_each_pair's_order": {"agree": 0, "disagree": 0, "too_close_to_tell": 1}, "mean_difference": -0.225, "mean_absolute_difference_as_percent_of_the_mean_size": 7.8, "mean_absolute_difference_in_changes_between_members_as_percent_of_their_mean_size": null}, "RPBE against HSE06": {"on_each_member's_sign": {"agree": 2, "disagree": 0}, "on_each_pair's_order": {"agree": 0, "disagree": 0, "too_close_to_tell": 1}, "mean_difference": 0.06, "mean_absolute_difference_as_percent_of_the_mean_size": 2.1, "mean_absolute_difference_in_changes_between_members_as_percent_of_their_mean_size": null}}}]}